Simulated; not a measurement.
{"formula": "BaMgAu4Sn2", "space_group": "R-3m", "property": "orbital make-up of the electronic states", "method": {"name": "r²SCAN, with Löwdin's projections of the states", "program": "our DFT code", "known_error": "In our tests on 61 crystals, our DFT code and VASP agreed within 0.05 eV on a centre and 1 point on a share nine times in ten, but another choice of orbitals often changes a share by 10 to 60% of itself, and typically moves a centre by 0.1 eV, or by 0.3 for an early metal's d and 0.7 for a metal's p."}, "notes": ["Our DFT code projects the states on free atoms' orbitals, made orthogonal by Löwdin's method, and our own script averages over energy, so counts and shares are approximate.", "A shell's centre is the mean energy of the middle 80% of its filled states, over all its element's atoms, and its marks are the means around their 10% and 90% points. Its count includes its share of the bonds, so a formally empty shell has one too.", "Energies are from the Fermi level, and states are counted down to −12 eV, or −17 for Ba 5p, Sn 5s and Sn 5p. A shell may have gaps between its marks, so its centre is a mean and needn't be a level. Weight in a distant band can pull a mark far out, and the centre too.", "Densities of states are of both spins, and are converged to about 5%, except beside narrow peaks and in dips. Those at the Fermi level are averaged over about 0.1 eV, so beside a steep edge they take in its tail.", "The rest of the states lies in shells that aren't named, such as most elements' outer s, or in no orbital, as between the atoms. Most metals' empty p shells aren't projected on, so their neighbours' counts and shares take in part of that weight.", "The empty d shell of Ba is projected on for the shares, and not for the counts.", "The d shell of Ba is wide enough to take in part of the neighbours' states, so its weight at the Fermi level can be too high.", "These states are calculated without spin–orbit coupling, which would split Au 5d, Ba 5p and Sn 5p."], "structure": {"cell": {"a": 4.737, "c": 29.082}, "sites": [["Ba", "3a", 0, 0, 0], ["Mg", "3b", 0, 0, 0.5], ["Au", "6c", 0, 0, 0.1449], ["Au", "6c", 0, 0, 0.4046], ["Sn", "6c", 0, 0, 0.2425]], "relaxed_in": "r²SCAN", "starting_structure": "a calculated one from the Alexandria database"}, "values": {"filled_shells": {"Ba 5p": {"electrons_per_atom": 6.0, "centre_eV": -13.81, "lower_mark_eV": -13.9, "upper_mark_eV": -13.6}, "Au 5d": {"electrons_per_atom": 9.7, "centre_eV": -4.86, "lower_mark_eV": -6.0, "upper_mark_eV": -3.6}, "Sn 5s": {"electrons_per_atom": 1.7, "centre_eV": -7.36, "lower_mark_eV": -9.5, "upper_mark_eV": -1.9}, "Sn 5p": {"electrons_per_atom": 3.2, "centre_eV": -3.26, "lower_mark_eV": -6.5, "upper_mark_eV": -0.6}}, "states_at_the_fermi_level_per_eV_per_atom": 0.32, "mean_states_per_eV_per_atom_in_ranges_from_the_fermi_level": {"−1.5 to 0 eV": 0.35, "−0.3 to 0 eV": 0.29, "0 to 0.3 eV": 0.32, "0 to 1.5 eV": 0.34}, "shares_at_the_fermi_level_percent": {"Sn 5p": 36, "Ba 5d": 21, "Au 5d": 11, "Sn 5s": 4, "the rest": 28}, "states_at_the_fermi_level_per_eV_per_atom_of_its_element": {"Ba 5d": 0.53, "Au 5d": 0.068, "Sn 5s": 0.054, "Sn 5p": 0.47}}, "ground_state": {"method": "r²SCAN", "program": "our DFT code", "energy_above_hull_meV_per_atom": 84, "magnetic_order": "none"}, "notes_on_the_results": {"notes": ["Within 1.5 eV of the Fermi level the density of states, per eV and atom and averaged over about 0.1 eV, is highest (0.55) at +1.00 eV. Within 1.5 eV of the Fermi level it is lowest (0.25) at +0.50 eV."]}, "run_times": {"this_property": ["Our DFT code, r²SCAN single point with density of states, 2 runs (8 atoms, 9×9×9 k-mesh, 16×16×16 k-mesh for the density of states): 24 to 35 s each on 16 vCPUs (AMD EPYC).", "Of these, the runs added for the analysis of the shells (methods run: r²SCAN) used 6.4 vCPU-minutes.", "Of these, the runs added for the analysis of the Fermi level (methods run: r²SCAN) used 9.3 vCPU-minutes.", "A calculation may also rest on runs that weren't added for it."]}}